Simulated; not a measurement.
{"formula": "Ba3Zn2(BO3)3F", "space_group": "Pnma", "property": "refractive index and optical absorption", "method": {"name": "r²SCAN by independent particles, moved to HSE06's gap, without excitons, local fields, phonons or spin–orbit coupling", "program": "dft", "known_error": "In our tests on 54 crystals with direct gaps over 1.2 eV, it missed the refractive index measured below the gap by 3% on average, while Abbe numbers were about a quarter too high, and absorption near the edge was often only half the measured."}, "notes": ["The remaining notes are on the crystal's structure and ground state.", "The gap in r²SCAN is typically 20 to 30% too narrow, by our tests."], "structure": {"cell": {"a": 8.126, "b": 17.39, "c": 7.137}, "sites": [["Ba", "4c", 0.1841, 0.25, 0.1371], ["Ba", "8d", 0.039, 0.1215, 0.6537], ["Zn", "8d", 0.0688, 0.5822, 0.909], ["B", "4c", 0.3083, 0.25, 0.5619], ["B", "8d", 0.2507, 0.0392, 0.0977], ["O", "4c", 0.2513, 0.25, 0.742], ["O", "8d", 0.0888, 0.5506, 0.6547], ["O", "8d", 0.1632, 0.0996, 0.0213], ["O", "8d", 0.1638, 0.6828, 0.9625], ["O", "8d", 0.1831, 0.5328, 0.115], ["F", "4c", -0.0054, 0.25, 0.4364]], "relaxed_in": "r²SCAN", "starting_structure": "a calculated one from the Materials Project"}, "values": {"refractive_index_at_long_wavelengths": 1.71, "electronic_permittivity": 2.91, "refractive_index_at_589_nm": 1.72, "refractive_index_at_589_nm_by_polarisation": {"along a": 1.73, "along b": 1.73, "along c": 1.71}, "birefringence_at_long_wavelengths": 0.017, "birefringence_at_589_nm": 0.018, "abbe_number": 59, "onset_of_direct_absorption_at_1_per_μm_eV": 6.01, "onset_above_band_gap_eV": 0.59, "onset_of_direct_absorption_at_10_per_μm_eV": 7.06, "direct_absorption_at_589_nm_per_μm": 0, "efficiency_of_an_ideal_solar_cell_0.5_μm_thick_by_direct_absorption_percent": 0.0}, "ground_state": {"method": "r²SCAN", "program": "dft", "energy_above_hull_meV_per_atom": 10, "magnetic_order": "none"}, "notes_on_the_results": {"notes": ["Every transition is moved up by 1.19 eV, which makes the least direct gap 5.42 eV, as in HSE06. That is also its band gap, to within 0.02 eV.", "The transition across r²SCAN's least direct gap, at Γ, is forbidden or nearly so: its Kane energy 2|p|²/m is under 0.01 eV. The first transition at that point whose mean Kane energy is 1 eV or more lies 0.91 eV higher.", "Direct absorption that is under 1 per μm, but can still matter in a thick piece, begins at the least direct gap of 5.42 eV.", "Some polarisation reaches 1 per μm at 5.87 eV, and at 6.38 eV all of them do, a spread of 0.52 eV. By axis, it is first reached at 6.28 eV along a, 5.87 eV along b and 6.38 eV along c.", "Up to 12 eV, the mean ε₂, smoothed, has a peak of 3.4 at 10.4 eV.", "The onsets share the error of HSE06's gap. In our tests on crystals other than halides to which it gave 4 to 6 eV, HSE06 missed 14 measured band gaps by 0.4 eV on average, nearly always too narrow, and 28 edges of absorption by as much, either way."]}, "run_times": {"this_property": ["HSE06 single point with band energies (72 atoms, 9 k-points, bands at 7 k-points): 1.8 min on 32 vCPUs (AMD EPYC).", "r²SCAN single point with independent-particle optics, 2 runs (72 atoms, 18 k-points): 57 s (1 k-point for the optics, 183 empty bands) and 21 min (274 empty bands) on 16 vCPUs (AMD EPYC).", "Together these used 6.9 vCPU-hours."]}}